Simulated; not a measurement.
{"formula": "AgInCr2O8·2H2O", "space_group": "P-1", "property": "relaxed structure and formation energy", "method": {"name": "r²SCAN", "program": "dft", "known_error": "On oxides and halides in our tests, it missed measured formation enthalpies by 0.07 eV per atom and volumes by 1% on average. Its competing phases and elements may have used any of our builds. Put on one zero, their energies agreed within 0.13 meV per atom in nine of ten, but about one magnetic run in fifty ended in another state."}, "notes": ["The hull is built from a list of measured and predicted phases of these elements, in the same method. Most of those were relaxed by a learned potential and then loosely by DFT, which in a few left the potential's cell as it was.", "In our tests the cohesive energies of 22 transition metals missed by 0.4 eV per atom on average, and a compound carries its elements' errors in proportion.", "The formation energy leaves out zero-point energy, which matters with so much hydrogen.", "A label such as O1 counts that element's sites, in the structure's order.", "Our list of phases has no other structure of this formula, so none was compared.", "The gap in r²SCAN is typically 20 to 30% too narrow, by our tests."], "structure": {"cell": {"a": 5.628, "b": 6.046, "c": 7.355, "alpha": 111.15, "beta": 89.72, "gamma": 117.82}, "sites": [["Ag", "1a", 0, 0, 0], ["In", "1b", 0, 0, 0.5], ["Cr", "2i", 0.4018, 0.7681, 0.1833], ["O", "2i", 0.1949, 0.4268, 0.5644], ["O", "2i", 0.251, 0.0749, 0.7584], ["O", "2i", 0.2692, 0.49, 0.2211], ["O", "2i", 0.2947, 0.978, 0.3217], ["O", "2i", 0.3126, 0.6954, 0.9539], ["H", "2i", 0.2528, 0.4965, 0.4612], ["H", "2i", 0.2744, 0.5668, 0.7005]], "relaxed_in": "r²SCAN", "before_relaxation": {"source": "a calculated one from the Open Quantum Materials Database", "space_group": "P-1", "cell": {"a": 5.583, "b": 5.923, "c": 7.299, "alpha": 110.62, "beta": 90.34, "gamma": 117.84}, "sites": [["Ag", "1a", 0, 0, 0], ["In", "1b", 0, 0, 0.5], ["Cr", "2i", 0.3988, 0.7646, 0.179], ["O", "2i", 0.2041, 0.4337, 0.5642], ["O", "2i", 0.2486, 0.0743, 0.7641], ["O", "2i", 0.2656, 0.4779, 0.2197], ["O", "2i", 0.298, 0.9842, 0.3209], ["O", "2i", 0.3024, 0.6891, 0.9446], ["H", "2i", 0.2644, 0.5021, 0.457], ["H", "2i", 0.2827, 0.5749, 0.7046]]}}, "values": {"formation_energy_eV_per_atom": -1.428, "energy_above_hull_meV_per_atom": 0, "cohesive_energy_eV_per_atom": 4.21, "band_gap_eV": 1.62, "gap_is_direct": true, "least_direct_gap_eV": 1.62, "density_g_per_cm3": 4.03, "volume_Å3_per_atom": 11.24, "magnetic_order": "none", "dimensions_of_bonding": 3, "is_polar": false, "nearest_neighbours_Å": {"O–H": 0.98, "Cr–O": 1.6, "In–O": 2.13, "Ag–O": 2.31}, "neighbours": {"Ag": "8 O (4 at 2.31 to 2.46 and 4 at 2.97 to 3.03 Å) [2 more O at 3.37 Å]", "In": "6 O (2 at 2.13, 2 at 2.14 and 2 at 2.15 Å) [InO₆ octahedron]", "Cr": "4 O at 1.60 to 1.70 Å [CrO₄ tetrahedron]", "O1": "2 H at 0.98 Å (114° apart) and 1 In at 2.14 Å", "O2": "1 Cr at 1.70 Å, 1 In at 2.15 Å and 1 Ag at 2.31 Å", "O3": "1 Cr at 1.62 Å and 1 Ag at 2.46 Å (Cr–O–Ag 134°)", "O4": "1 Cr at 1.67 Å, 1 In at 2.13 Å (Cr–O–In 144°) and 1 Ag at 2.97 Å", "O5": "1 Cr at 1.60 Å", "H1": "1 O at 0.98 Å, facing 1 O at 1.76 Å (O–H···O 158°)", "H2": "1 O at 0.98 Å, facing 1 O at 1.71 Å (O–H···O 156°)"}, "shortest_distances_of_other_pairs_Å": {"Ag–Cr": 3.47, "In–Cr": 3.47, "Ag–In": 3.68}, "lowest_mixture_of_other_formulas": [{"formula": "In(OH)3", "space_group": "R-3", "share_of_atoms": 0.389, "formation_energy_eV_per_atom": -1.374, "structure_is_from": "the Materials Project"}, {"formula": "AgCr3O8", "space_group": "C2/m", "share_of_atoms": 0.333, "formation_energy_eV_per_atom": -1.752, "structure_is_from": "the Materials Project"}, {"formula": "Ag2Cr2O7", "space_group": "P-1", "share_of_atoms": 0.153, "formation_energy_eV_per_atom": -1.38, "structure_is_from": "the Materials Project"}, {"formula": "H2O", "space_group": "Cmc2_1", "share_of_atoms": 0.083, "formation_energy_eV_per_atom": -1.045, "structure_is_from": "the Materials Project"}, {"formula": "O2", "space_group": "C2/m", "share_of_atoms": 0.042, "formation_energy_eV_per_atom": -0.028, "structure_is_from": "the Materials Project"}], "energy_above_that_mixture_meV_per_atom": -11}, "notes_on_the_results": {"notes": ["DFT reaches this structure both by itself and after a learned potential has taken the relaxation's first steps. No distortion of lower symmetry was looked for, except any that an order of spins or orbitals brings, so the crystal may be unstable against one.", "Through its 8 O, Ag shares edges with 2 In and 2 Cr, and corners with 4 Cr. Through its 6 O, In shares edges with 2 Ag, and corners with 4 Cr. Through its 4 O, Cr shares an edge with 1 Ag, and corners with 2 Ag and 2 In.", "The formation energy is relative to fcc Ag, tetragonal In, antiferromagnetic bcc Cr, O₂ molecules and H₂ molecules.", "No moments survive from a start with parallel spins.", "The band gap is direct, at the zone-boundary point k = (0.5, 0, 0). Here k is in the reciprocal axes of the conventional cell."]}, "run_times": {"relaxation_and_ground_state": ["The learned potential PET-OMat, first guess at the structure, which DFT may not use (18 atoms): 13 s on 4 vCPUs (Intel Xeon).", "r²SCAN single point, 3 runs (18 atoms): from 6 s (48 k-points, spin-polarised) to 15 s (210 k-points) on 16 vCPUs, summing to 29 s.", "r²SCAN relaxation, 3 runs (18 atoms, 48 k-points): from 5 s (2 steps) to 10 s (11 steps) on 16 vCPUs (AMD EPYC), summing to 22 s.", "r²SCAN single point with band energies, 3 runs (18 atoms, 48 k-points): from 4 s (bands at 30 k-points) to 9 s (bands at 191 k-points) on 16 vCPUs (AMD EPYC), summing to 19 s.", "Together these used 20 vCPU-minutes."]}}